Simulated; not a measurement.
{"formula": "HfTi2Ni3PdAs4", "space_group": "Pm", "property": "plasma frequency and Fermi velocity", "method": {"name": "r²SCAN", "program": "The DFT code and BoltzTraP2 26.3.1", "known_error": "In our tests on 28 metals, its plasma frequencies missed the measured ones by 13% in the median and were mostly too high, most of all in the magnets Fe and FeSn, at 1.7 and 2.6 times the measured."}, "notes": ["BoltzTraP2 interpolated the bands from 865 irreducible k-points. The sums over the Fermi surface are at 300 K, without spin–orbit coupling. The plasma frequency is Drude's, unscreened. All electrons are taken to have one mean free path λ, which isn't calculated. Correlations that make electrons heavier are left out."], "caution": "Some of these results are doubtful; see the notes after them.", "values": {"plasma_frequency_eV": 0.98, "rms_fermi_velocity_1e5_m_per_s": 2.07, "resistivity_times_mean_free_path_1e-16_ohm_m2": 110, "lowest_plasma_frequency_eV": 0.76, "highest_plasma_frequency_eV": 1.18, "resistivity_times_mean_free_path_along_best_axis_1e-16_ohm_m2": 74.4, "resistivity_times_mean_free_path_along_worst_axis_1e-16_ohm_m2": 172}, "structure": {"cell": {"a": 6.35, "b": 3.72, "c": 7.229, "beta": 90.71}, "sites": [["Hf", "1a", 0, 0, 0], ["Ti", "1a", 0.4905, 0, 0.1279], ["Ti", "1b", 0.9292, 0.5, 0.6198], ["Ni", "1a", 0.0878, 0, 0.3714], ["Ni", "1b", 0.3027, 0.5, 0.875], ["Ni", "1b", 0.8438, 0.5, 0.2546], ["Pd", "1a", 0.5992, 0, 0.737], ["As", "1a", 0.2108, 0, 0.6772], ["As", "1a", 0.7079, 0, 0.4161], ["As", "1b", 0.2258, 0.5, 0.2107], ["As", "1b", 0.6977, 0.5, 0.9482]], "relaxed_in": "r²SCAN", "starting_structure": "a calculated one from the Open Quantum Materials Database"}, "ground_state": {"method": "r²SCAN", "program": "dft", "energy_above_hull_meV_per_atom": 24, "magnetic_order": "none"}, "notes_on_the_results": {"notes": ["The plasma frequency is 1.18 eV along b, 0.95 at 2° from [101] and 0.76 at 5° from [10−1], with a root mean square of 0.98. On their own k-mesh, these sums have 0.13 states per eV and atom at the Fermi level.", "The resistivity times λ is 74.4 × 10⁻¹⁶ Ω m² along b, 126 along [101] and 172 at 8° from [10−1], with a harmonic mean of 110.", "In this method it has few carriers, whose number rests on a slight overlap of the bands, so these figures are only rough."]}, "run_times": {"this_property": ["r²SCAN single point with band energies, 5 runs (11 atoms, 252 k-points): from 22 s (bands at 124 k-points) to 50 s (bands at 865 k-points) on 16 vCPUs, summing to 3.3 min.", "BoltzTraP2, band interpolation and Boltzmann transport, 3 runs (11 atoms): from 3 s (4 bands, 124 irreducible k-points) to 4 s (4 bands, 865 irreducible k-points) on 4 vCPUs (Intel Xeon), summing to 10 s.", "Together these used 53 vCPU-minutes."]}}